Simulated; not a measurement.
{"formula": "Sc", "space_group": "R-3m", "property": "electric field gradients and quadrupole couplings", "method": {"name": "r²SCAN", "program": "dft", "known_error": "In our tests on 74 crystals, none a known magnet or with a U, 83 quadrupole couplings lay typically 10% from the measured ones, but small ones can be far off, and in four salts with nearly degenerate d orbitals Fe's Mössbauer splittings were mostly 1.6 to 3 times too large."}, "notes": ["The gradients are for atoms at rest. Vzz is the tensor's principal value of largest size. A coupling is the size of eQVzz/h, for the isotope's tabulated quadrupole moment Q (Stone, IAEA, INDC(NDS)-0833, 2021). A site's number counts its element's sites in the structure's order.", "The remaining notes are on the crystal's structure and ground state.", "r²SCAN can give a metal moments that are too large, or that the real one lacks, and can choose the wrong order."], "caution": "The crystal's structure or ground state is in some doubt; see the notes after the results.", "structure": {"cell": {"a": 3.279, "c": 24.117}, "sites": [["Sc", "3a", 0, 0, 0], ["Sc", "6c", 0, 0, 0.2224]], "relaxed_in": "r²SCAN", "starting_structure": "a calculated one from the Open Quantum Materials Database"}, "values": {"sites": {"Sc1": {"Vzz_1e21_V_per_m2": 0.16, "asymmetry": 0.0, "Vzz_axis": "along c", "isotope": "45Sc", "quadrupole_coupling_size_MHz": 0.86, "highest_NQR_line_MHz": 0.184}, "Sc2": {"Vzz_1e21_V_per_m2": -0.68, "asymmetry": 0.0, "Vzz_axis": "along c", "isotope": "45Sc", "quadrupole_coupling_size_MHz": 3.63, "highest_NQR_line_MHz": 0.779}}}, "ground_state": {"method": "r²SCAN", "program": "dft", "energy_above_hull_meV_per_atom": 21, "magnetic_order": "antiferromagnetic"}, "notes_on_the_results": {"notes": ["The gradients are those of the magnetic state, whose order, uneven filling of the orbitals or slight distortion can give a site a gradient or an asymmetry that the structure's symmetry forbids. Where it makes a site's atoms differ, the largest is given. Vzz runs from −0.68 to −0.55 at Sc2. An NQR line leaves out the hyperfine field of that order, which would split it.", "The remaining notes are on the crystal's structure and ground state.", "Another structure of this formula, a measured one (COD 9011704) in space group P6_3/mmc, lies 21 meV per atom below the crystal.", "In its magnetic order, a distortion shifts atoms by up to 0.01 Å, which is averaged out in the structure that is given."]}, "run_times": {"this_property": ["r²SCAN single point with electric field gradients, 2 runs (12 atoms, spin-polarised): 23 s (784 k-points) and 55 s (361 k-points) on 16 vCPUs (AMD EPYC)."]}}